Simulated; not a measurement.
{"formula": "Al", "space_group": "Fm-3m", "property": "a first look at the mean thermal expansion and, from orthorhombic up, each axis's", "method": {"name": "quasi-harmonic phonons in a learned potential, starting from the crystal as relaxed in r²SCAN", "program": "the learned potential PET-OMAD", "settings": {"potential": "PET-OMAD"}, "run_in": "PET-OMAD", "by_quantity": ["bulk modulus: PET-OMAD, Reuss's bound at 300 K, on a structure that the potential relaxed and DFT didn't", "Grüneisen parameter, linear thermal expansion: PET-OMAD, quasi-harmonic to first order, on a structure that the potential relaxed and DFT didn't, at 300 K", "heat capacity: PET-OMAD, quasi-harmonic to first order, at constant pressure, on a structure that the potential relaxed and DFT didn't, at 300 K"], "in_general": "The potential, not DFT, relaxes the crystal, whose phonons are calculated with it pulled and pushed. Grüneisen's relation gives the expansion, at the volume of 0 K. A potential's phonons can change erratically with strain. Which axis expands most is often wrong. The potential gives the forces and stresses. Our own scripts relax the crystal and take its compliance and force constants by finite differences, phonopy interpolates those, and the scripts sum over the modes.", "caveats": ["This first-order formula was chosen here over the full quasi-harmonic one because it matched measured expansions better, and this crystal may have been among those compared."]}, "values": {"mean_linear_thermal_expansion_at_300_K_by_a_learned_potential_in_10⁻⁶/K": 20.6, "mean_linear_thermal_expansion_from_300_to_1000_K_by_a_learned_potential_in_10⁻⁶/K": null, "mean_Grüneisen_parameter_at_300_K_by_a_learned_potential": 2.01, "thermal_pressure_coefficient_at_300_K_by_a_learned_potential_in_MPa/K": 4.65, "Reuss_bulk_modulus_at_300_K_by_a_learned_potential_in_GPa": "72.6 (and 77.6 at 0 K without vibrations)", "heat_capacity_at_constant_pressure_at_300_K_by_a_learned_potential_in_J/(K·mol_of_atoms)": 23.7, "thermal_expansion_along_a_at_300_K_by_a_learned_potential_in_10⁻⁶/K": 20.6, "thermal_expansion_along_b_at_300_K_by_a_learned_potential_in_10⁻⁶/K": 20.6, "thermal_expansion_along_c_at_300_K_by_a_learned_potential_in_10⁻⁶/K": 20.6}, "structure": {"cell": {"a": 3.993}, "sites": [["Al", "4a", 0, 0, 0]], "relaxed_in": "r²SCAN", "starting_structure": "a measured one from the Crystallography Open Database"}, "notes_on_the_results": {"notes": ["Thermal expansion, quasi-harmonic to first order, in the learned potential PET-OMAD, which learned PBEsol. The potential itself relaxed the crystal, to 16.18 Å³ per atom, and every value here is for that structure, which DFT didn't relax. The phonons are on a dense mesh, with the crystal pulled and pushed a little. It leaves out electrons, spins, defects, melting and other changes of phase, and any anharmonicity beyond the modes' shift with strain.", "At 300 K the mean linear coefficient is 20.6 × 10⁻⁶/K. The mean coefficient is 11.4 at 100 K, 18.6 at 200 K, 21.4 at 400 K, 21.8 at 500 K and 22.1 at 700 K. By 1000 K its mean length has changed by over 1.7%, beyond which this first-order theory isn't trusted. At face value, and if the crystal stays solid, it gives an average of 21.9 from 300 to 1000 K, which isn't counted as a result. The modes and the stiffness are kept as at 0 K, so a real crystal's coefficient usually rises further when hot.", "At 300 K the coefficient is the mean Grüneisen parameter, 2.01, times the heat capacity, 2.32 J/(K cm³), over three times the bulk modulus, 75.3 GPa by Reuss's bound, all at the volume that zero-point motion gives at 0 K. The first two multiply to the thermal pressure coefficient, by which the pressure rises at fixed volume: 4.65 MPa/K.", "The lowest third of the modes, at 145 cm⁻¹ on average, have a Grüneisen parameter of 2.03, and add 7.3 × 10⁻⁶/K to the mean coefficient. For the middle third (204 cm⁻¹) those are 2.05 and 7.1, and for the highest (280 cm⁻¹) 1.94 and 6.2.", "Zero-point motion changes the static crystal's volume by +1.00%, and warming to 300 K by a further +1.20%. That takes the bulk modulus from the static crystal's 77.6 GPa to 72.6. The heat capacity at 300 K is 22.8 J/(K·mol of atoms) at constant volume, and 23.7 at constant pressure."]}, "run_times": {"this_calculation": ["The learned potential PET-OMAD, relaxation (1 atom): 11 s on 4 vCPUs (AMD EPYC).", "The learned potential PET-OMAD, relaxation, and quasi-harmonic phonons in supercells (1-atom unit cell): 26 s on 4 vCPUs (AMD EPYC).", "Together these used 2.5 vCPU-minutes."]}}